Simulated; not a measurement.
{"formula": "HfPdAu6", "space_group": "C2/m", "property": "electric field gradients and quadrupole couplings", "method": {"name": "r²SCAN", "program": "our DFT code", "known_error": "These runs use's own PAW data, which differ from the ground state's."}, "notes": ["The gradients are for atoms at rest. Vzz is the tensor's principal value of largest size. A coupling is the size of eQVzz/h, for the isotope's tabulated quadrupole moment Q (Stone, IAEA, INDC(NDS)-0833, 2021). A site's number counts its element's sites in the structure's order.", "Spin–orbit coupling is left out, which can move the gradients at and beside Hf and Au. In our tests it moved some heavy elements' by next to nothing, and Bi's in Bi₂Se₃ by over half."], "caution": "Some of these results are doubtful; see the notes after them.", "values": {"sites": {"Hf": {"Vzz_1e21_V_per_m2": 7.0, "asymmetry": 0.43, "isotope": "177Hf", "quadrupole_coupling_size_MHz": 570, "highest_NQR_line_MHz": 120}, "Pd": {"Vzz_1e21_V_per_m2": -1.75, "asymmetry": 0.01, "isotope": "105Pd", "quadrupole_coupling_size_MHz": 28.0, "highest_NQR_line_MHz": 8.39}, "Au1": {"Vzz_1e21_V_per_m2": 8.19, "asymmetry": 0.28, "Vzz_axis": "at 69° to its shortest bond (to Au)", "isotope": "197Au", "quadrupole_coupling_size_MHz": 108, "highest_NQR_line_MHz": 54.8}, "Au2": {"Vzz_1e21_V_per_m2": -8.8, "asymmetry": 0.22, "Vzz_axis": "along its bonds to Au and Pd", "isotope": "197Au", "quadrupole_coupling_size_MHz": 116, "highest_NQR_line_MHz": 58.7}, "Au3": {"Vzz_1e21_V_per_m2": 1.7, "asymmetry": 0.72, "Vzz_axis": "along b", "isotope": "197Au", "quadrupole_coupling_size_MHz": 22.5, "highest_NQR_line_MHz": 12.2}}}, "structure": {"cell": {"a": 9.087, "b": 4.139, "c": 8.402, "beta": 118.11}, "sites": [["Hf", "2a", 0, 0, 0], ["Pd", "2c", 0, 0, 0.5], ["Au", "4i", 0.2478, 0, 0.375], ["Au", "4i", 0.2489, 0, 0.8726], ["Au", "4i", 0.499, 0, 0.7506]], "relaxed_in": "r²SCAN", "starting_structure": "a calculated one from the Alexandria database"}, "ground_state": {"method": "r²SCAN", "program": "our DFT code", "energy_above_hull_meV_per_atom": 44, "magnetic_order": "none"}, "notes_on_the_results": {"notes": ["By Löwdin's projections in our DFT code, Au1's d orbitals hold 9.71 electrons, and dxy + dx²−y² − (dxz + dyz)/2 − dz² is +0.05, with z along the axis of Vzz; Au2's d orbitals hold 9.63 electrons, and dxy + dx²−y² − (dxz + dyz)/2 − dz² is −0.04, with z along the axis of Vzz; Au3's d orbitals hold 9.68 electrons, and dxy + dx²−y² − (dxz + dyz)/2 − dz² is +0.03, with z along the axis of Vzz. These counts move charge from anions to cations, so they compare only between sites with like neighbours, and to about 0.03 electron. A positive imbalance makes Vzz more positive, but uneven p orbitals, which aren't counted, often outweigh it.", "The gradient at Pd is what is left of large parts that cancel. In our repeats of gradients over 0.3 × 10²¹ V/m² that passed our other checks, our DFT code's and VASP's sizes differed by over a quarter at 3 of 36 sites of Pd.", "The gradient at Au1, Au2 and Au3 is less sure than the known error says. Those of linear gold(I) were 11 to 38% too small, and those of square-planar gold(III) up to 1.9 mm/s off, most of all where the measured one is near zero.", "At Hf and Pd, a coarser mesh of k-points may change the gradient by up to a quarter, or by 0.04 × 10²¹ V/m² where it is small."]}, "run_times": {"this_property": ["Our DFT code, r²SCAN single point with electric field gradients (8 atoms, 2,880 k-points): 42 s on 16 vCPUs (Intel Xeon).", "Our DFT code, r²SCAN single point with electric field gradients on a coarser k-mesh as a check (8 atoms, 1,500 k-points): 31 s on 16 vCPUs (Intel Xeon).", "Our DFT code, r²SCAN single point (8 atoms, 675 k-points): 24 s on 16 vCPUs (Intel Xeon).", "Together these used 26 vCPU-minutes."]}}